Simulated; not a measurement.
{"title": "Oxidant's insertion, on hydroxylated MgO(111), with 13.1 bridging OH per nm²: first MgCp₂ binds at O–H and loses Cp as CpH; and in this step O₃ adds across a C–C bond of the grafted group's Cp", "sort": "oxidant's insertion", "process": "Steps of this sort occur in a co-reactant's half-cycle of atomic layer deposition. These molecules and this surface are one of many combinations that were calculated for comparison, and need not be a working process.", "equation": "O–Mg(C₅H₅)* + O₃ → O–Mg(C₅H₅O₃)*", "notation": "A star marks what is bound to the surface. The atoms before a grafted atom count the surface's hydrogens that its ligands have taken, and it may be bonded to more. Cp is cyclopentadienyl.", "surface": "hydroxylated MgO(111), with 13.1 bridging OH per nm², carrying the product of O–H* + MgCp₂ → O–Mg(C₅H₅)* + CpH. Its Mg atom is bonded to one O and two OH of the face's own", "molecules": ["MgCp₂, bis(cyclopentadienyl)magnesium", "O₃, ozone"], "series": [{"series": "on several surfaces: first MgCp₂ binds at X–H and loses Cp as CpH; and in this step O₃ adds across a C–C bond of the grafted group's Cp", "what_changes": "the surface", "here": "hydroxylated MgO(111), with 13.1 bridging OH per nm²"}], "method": {"slab": "The slab was cut from the bulk crystal, with 3 layers of Mg, of which the lowest is held. Both its outer planes are of OH. The cell has r²SCAN+rVV10's own lattice constants. For this record DFT relaxed all but the 36 held atoms of the slab's 118 (Mg₃₇C₅H₂₈O₄₈), in a periodic cell of 10.28 by 10.28 Å at 120° (0.91 nm²) that is 27.5 Å high.", "dft": "Plane-wave PAW DFT in our DFT code, with a cutoff of 540 eV (around which the plane waves fade out), the Γ point alone, Gaussian smearing of 0.01 eV and a dipole correction. Each gas is one molecule in a box, at the same cutoff. Structures were converged on r²SCAN+rVV10's own forces, to 0.03 eV/Å unless a doubt says otherwise, by our optimiser, in which a learned potential only chooses the next point. Each energy is then a single point with a search for lower electronic states, magnetic ones included. The values in HSE06-D3(BJ), rev-vdW-DF2, RPBE and ωB97M-V are such single points on r²SCAN+rVV10's structures, and not those methods' own minima or saddles. RPBE has no dispersion term, so can put a state that dispersion binds, as it does a large adsorbed molecule, far too high.", "search": "Paths were searched with the potential PET-MAD (PET-MAD-S 1.6, learned from r²SCAN without spin), with D3(BJ) added. From 5 choices of reacting atoms it relaxed 311 poses with the bonds half made, tried to climb from 31 of them to saddles, and drove the bonds from 30 other starts, and found 8 paths, repeats included. A second learned potential made 146 further searches for saddles and relaxed 200 poses of the adsorbed gas. 4 of the lowest paths were then tried in DFT. A path, or another reaction altogether, may exist.", "zero_point_terms": "They are harmonic, from the vibrations of 12 atoms at and around the reacting bonds, with all the others held. Each is for r²SCAN+rVV10's own states, and needn't suit a method whose value is between others."}, "known_errors": ["This sort of step hasn't been checked against measurements. Where 17 of our saddles' energies from the gas were set against experiments, mostly for small molecules on silicon and metals, r²SCAN+rVV10 was off by 0.38 eV on average (70% of their mean size), and too low in 16. On the same structures the error was 0.30 eV (55%) in rev-vdW-DF2, 0.28 eV (51%) in RPBE.", "In 97 random steps of this kind, searched with one potential, a second search with twice the tries found a path more than 0.1 eV lower, or one with no barrier, in 16, where barriers averaged 0.9 eV. Three slower ones hadn't ended, and neither search can find a mechanism that wasn't among its routes.", "On our structures, mostly of non-metals, VASP's single points repeated 133 of r²SCAN+rVV10's barriers to 0.008 eV on average (1% of their mean size), and 159 reaction energies to 0.012 eV (1%). A finer k-mesh moved such values by under 0.01 eV on average (under 1%), and by 0.17 eV at most.", "Energies are electronic ones, extrapolated to no smearing, with no zero-point, thermal or entropy terms and no spin–orbit coupling. They hold for this slab and coverage, and the slab's size wasn't varied for this case."], "doubts": ["Ozone is partly a diradical, which one determinant describes poorly, so its barriers are less sure than the others'.", "Some of these results are doubtful; see the notes after them."], "reacting_bonds": {"where_the_product's_search_began": "across two of the ring's carbons", "bonds_to_form": ["C109–O119", "C113–O121"], "bonds_free_to_break_or_stay": ["Mg108–C109", "Mg108–C113"]}, "outcome": "No path for this step was found, so the barrier is unknown. One search ended thus: “The search hadn't ended after 540 DFT calculations.” The product is the lowest that a separate search with the potential found, relaxed by DFT.", "values": [{"quantity": "barrier", "definition": "No path was found.", "eV": null}, {"quantity": "adsorption energy, with the surface already a radical", "definition": "The energy of the adsorbed complex less that of the reactants apart. In that state the surface already has unpaired spins, so the gas isn't merely adsorbed. Only places near the reacting sites were searched.", "eV": {"r²SCAN+rVV10": -0.9, "HSE06-D3(BJ)": -0.5, "rev-vdW-DF2": -0.84, "RPBE": -0.28}, "agreement": "The slab's 3 methods with dispersion agree on the sign, and span 0.40 eV, or 44% of r²SCAN+rVV10's value. RPBE, without dispersion, has the same sign as r²SCAN+rVV10.", "zero_point_term_to_add_eV": {"r²SCAN+rVV10": 0.02}}, {"quantity": "reaction energy", "definition": "The energy of the surface after the step less that of the reactants apart. It's negative where the step releases energy.", "eV": {"r²SCAN+rVV10": -1.23, "HSE06-D3(BJ)": -1.35, "rev-vdW-DF2": -1.1, "RPBE": -0.4, "ωB97M-V": -1.45}, "agreement": "The slab's 4 methods with dispersion agree on the sign, and span 0.35 eV, or 28% of r²SCAN+rVV10's value. RPBE, without dispersion, has the same sign as r²SCAN+rVV10.", "zero_point_term_to_add_eV": {"r²SCAN+rVV10": 0.13}}], "notes": ["rev-vdW-DF2's values are less sure, since the program warned of the adsorbed complex (unconfirmed state).", "RPBE's values are less sure, since the program warned of the adsorbed complex (unconfirmed state)."], "states": {"about": "All of these are r²SCAN+rVV10's, unless a key names another method. An atom's number is its place in the cell, and a bonded neighbour is any atom within about 1.3 times the sum of the covalent radii, which at a saddle can be a mere contact. Energies count from the surface before the step, with any arriving gas far away. Stiff vibrations are the harmonic ones above 1300 cm⁻¹, of the atoms around the reacting bonds alone. Atoms' moments are Hirshfeld's. A slab's gap and edges are those of the whole thin slab at its k-points, surface states and underside included, so they aren't the material's own. Where a molecule has no bound empty level, its LUMO is a state of its box. The dipole is the whole cell's, and is positive where its positive end is on top.", "in_order": [{"state": "the surface before the step", "is": "a minimum", "lengths_Å": {"Mg108–C109": 2.42, "Mg108–C113": 2.39}, "stiff_vibrations_per_cm": [1344, 1421, 1430, 3175, 3189, 3198, 3218], "bonded_neighbours_Å": {"Mg108": "O91 1.89, O90 2.08, O88 2.08, C113 2.39, C112 2.42, C109 2.42, C111 2.47, C110 2.47", "C109": "H114 1.08, C113 1.41, C110 1.42, Mg108 2.42", "C113": "H118 1.08, C109 1.41, C112 1.41, Mg108 2.39"}, "bader_charges_e": {"Mg108": 1.74, "C109": -0.18, "C113": -0.17}, "gap_eV": {"r²SCAN+rVV10": 3.07, "HSE06-D3(BJ)": 3.49}, "band_edges_from_the_vacuum_eV": {"r²SCAN+rVV10": {"highest_filled": -5.36, "lowest_empty": -2.29}, "HSE06-D3(BJ)": {"highest_filled": -5.91, "lowest_empty": -2.41}}, "dipole_e_Å": -0.88}, {"state": "the arriving gas", "is": "a molecule of O₃", "bonded_neighbours_Å": {"O119": "O120 1.27", "O121": "O120 1.27"}, "bader_charges_e": {"O119": -0.1, "O121": -0.1}, "moments_muB": {"molecule": 0.0, "O119": 0.34, "O121": -0.34}, "homo_lumo_gap_eV": {"r²SCAN+rVV10": 2.37, "HSE06-D3(BJ)": 4.42}}, {"state": "the adsorbed complex", "is": "a minimum off the path, the lowest that was found with the gas whole, which may lie at another site", "energy_eV": -0.9, "lengths_Å": {"O119–H102": 1.85, "O121–H104": 1.96}, "stiff_vibrations_per_cm": [1304, 1365, 1472, 3206, 3217, 3229, 3240], "bonded_neighbours_Å": {"H102": "O90 0.98", "H104": "O93 0.96", "O119": "O120 1.34", "O121": "O120 1.31"}, "bader_charges_e": {"H102": 0.61, "H104": 0.6, "O119": -0.42, "O121": -0.32, "sum over the atoms from the gas": -0.65}, "moments_muB": {"cell": 0.0, "O121": -0.31, "O120": -0.28, "C110": 0.18, "O91": 0.18}, "gap_eV": {"r²SCAN+rVV10": 0.35, "HSE06-D3(BJ)": 0.76}, "dipole_e_Å": -0.92}, {"state": "the surface after the step", "is": "a minimum", "energy_eV": -1.23, "lengths_Å": {"C109–O119": 1.44, "C113–O121": 1.43, "Mg108–C109": 3.72, "Mg108–C113": 3.02}, "stiff_vibrations_per_cm": [1326, 1336, 1359, 2938, 2980, 3086, 3186], "bonded_neighbours_Å": {"Mg108": "O91 1.87, O90 2.03, O88 2.06, C112 2.19", "C109": "H114 1.10, O119 1.44, C110 1.50, C113 1.57", "C113": "H118 1.10, O121 1.43, C112 1.52, C109 1.57", "O119": "C109 1.44, O120 1.45", "O121": "C113 1.43, O120 1.44"}, "bader_charges_e": {"Mg108": 1.7, "C109": 0.45, "C113": 0.48, "O119": -0.54, "O121": -0.53, "sum over the atoms from the gas": -1.14}, "gap_eV": {"r²SCAN+rVV10": 2.51, "HSE06-D3(BJ)": 2.83}, "band_edges_from_the_vacuum_eV": {"r²SCAN+rVV10": {"highest_filled": -5.78, "lowest_empty": -3.27}, "HSE06-D3(BJ)": {"highest_filled": -6.23, "lowest_empty": -3.41}}, "dipole_e_Å": -1.38, "other_bonds_since_the_reactants": "Mg108–C110 parted"}]}, "structures": {"about": "Positions in Å of the reacting groups and the atoms that hold them, with the vacuum along +z. The slab is periodic in its plane, so two bonded atoms may be printed a cell apart. The minima and saddles are r²SCAN+rVV10's.", "the surface before the step": "Mg108 2.67 4.62 15.21; C109 3.70 4.06 17.32; C110 2.62 3.15 17.19; C112 1.75 5.26 17.34; C113 3.16 5.36 17.43; H114 4.74 3.80 17.38; H118 3.72 6.28 17.55", "the surface after the step": "Mg108 2.65 4.60 15.16; C109 -0.06 2.90 17.06; C110 -0.38 4.36 17.07; C112 1.98 4.26 17.22; C113 1.48 2.84 17.32; H114 -0.36 2.35 16.15; H118 1.98 2.08 16.69; O119 -0.64 2.23 18.20; O120 0.45 1.42 18.69; O121 1.53 2.37 18.67"}, "notes_on_the_results": {"doubts": ["In the adsorbed complex the surface's own atoms have moments of 0.7 μB in all, where they had almost none. So an electron has already passed, or a bond has opened, and any value that counts from that state isn't from the unreacted gas.", "One of the potential's lowest adsorbed complexes reacted as DFT relaxed it, by this step or another, so there may be a way with no barrier, or a deeper well before the saddle."]}, "run_times": ["search for the lowest product with the learned potential PET-MAD and D3(BJ), 2 runs (121 to 129 atoms): 427 to 649 s each on 16 vCPUs (AMD EPYC).", "first guesses at the step's saddles with the learned potential PET-MAD and D3(BJ), 3 runs (121 to 129 atoms): 294 to 641 s each on 16 vCPUs (AMD EPYC).", "relaxations with a learned potential, and not DFT, 4 runs (118 to 121 atoms): 34 to 46 s each on one shared H100.", "checks of the proposed structures with the learned potential PET-MAD and D3(BJ), 4 runs (121 to 129 atoms): 29 to 216 s each on 8 vCPUs (AMD EPYC, Intel Xeon).", "r²SCAN+rVV10 relaxation in our DFT code, with the learned potential PET-MAD choosing the steps, 19 runs (108 to 121 atoms): 24 to 805 s each on 16 vCPUs (AMD EPYC, Intel Xeon).", "r²SCAN+rVV10 single point in our DFT code, with a search for lower electronic states, 19 runs (108 to 121 atoms): 27 to 365 s each on 16 vCPUs (AMD EPYC, AMD EPYC 9755, Intel Xeon).", "r²SCAN+rVV10 relaxation of a molecule in our DFT code, with the learned potential PET-MAD choosing the steps, 3 runs (3 to 21 atoms): 18 to 55 s each on 8 vCPUs (AMD EPYC).", "r²SCAN+rVV10 single point of a molecule in our DFT code, with a search for lower electronic states, 3 runs (3 to 21 atoms): 31 to 55 s each on 8 vCPUs (AMD EPYC).", "relaxations with the learned potential PET-MAD and D3(BJ) (118 atoms): 186 s on 16 vCPUs (AMD EPYC).", "search for the step's paths with the learned potential PET-MAD and D3(BJ), 2 runs (121 atoms): 4,658 to 10,445 s each on 16 vCPUs (AMD EPYC).", "searches for saddles and their ends with a learned potential, and not DFT, 6 runs (121 atoms): 23 to 666 s each on one shared H100.", "turning groups about their bonds, with no energies, 2 runs: 3 to 4 s each on 4 vCPUs (AMD EPYC).", "r²SCAN+rVV10 search for saddles and their ends in our DFT code, with the learned potential PET-MAD choosing the steps, 2 runs (121 atoms): 11,943 to 22,513 s each on 16 vCPUs (AMD EPYC, Intel Xeon 6975P-C).", "rev-vdW-DF2 single point of a molecule in our DFT code, with a search for lower electronic states (3 atoms): 19 s on 8 vCPUs (AMD EPYC).", "RPBE single point of a molecule in our DFT code, with a search for lower electronic states (3 atoms): 10 s on 8 vCPUs (AMD EPYC).", "HSE06-D3(BJ) single point of a molecule in our DFT code, with a search for lower electronic states (3 atoms): 12 s on 8 vCPUs (AMD EPYC).", "ωB97M-V single point of a molecule in our DFT code, with a search for lower electronic states (3 atoms): 31 s on 8 vCPUs (AMD EPYC).", "rev-vdW-DF2 single point in our DFT code, with a search for lower electronic states, 3 runs (118 to 121 atoms): 44 to 355 s each on 16 vCPUs (AMD EPYC, Intel Xeon, Intel Xeon 6975P-C).", "RPBE single point in our DFT code, with a search for lower electronic states, 3 runs (118 to 121 atoms): 27 to 286 s each on 16 vCPUs (AMD EPYC, Intel Xeon).", "HSE06-D3(BJ) single point in our DFT code, with a search for lower electronic states (118 atoms): 19 s on one H200.", "ωB97M-V single point in our DFT code, with a search for lower electronic states (118 atoms): 23 s on one H200.", "HSE06-D3(BJ) single point in our DFT code, with a search for lower electronic states, 2 runs (121 atoms): 13 to 16 s each on one H100.", "ωB97M-V single point in our DFT code, with a search for lower electronic states (121 atoms): 20 s on one H100.", "r²SCAN+rVV10 force constants by finite differences in our DFT code, 3 runs (118 to 121 atoms): 413 to 1,641 s each on 16 vCPUs (AMD EPYC).", "r²SCAN+rVV10 force constants by finite differences in our DFT code (3 atoms): 103 s on 8 vCPUs (AMD EPYC)."]}